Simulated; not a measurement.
{"material": "amorphous SiO₂/largely crystalline HfO₂ with an oxide layer of 75% Al and 25% Gd", "family": "dipole layers between amorphous silica and largely crystalline hafnia", "design": {"dopant": "Al", "codopant": "Gd", "share": 25}, "added_cations_1e14_per_cm2": {"Al": 5.44, "Gd": 1.81}, "method": "Learned potentials made this structure. NEP89 quenched the two films, and PET-MAD relaxed them, and then, with every mass set to 25 u, melted the middle of the stack at 5000 K, held it at 3200 K for 4.5 ps, cooled it to 1400 K in 9 ps and then to 100 K, and relaxed it. r²SCAN in VASP at 420 eV (PAW, Γ point, dipole correction) then relaxed it for up to 12 steps, towards 0.12 eV/Å. Atoms tagged 0 stayed where the potentials put them, and those tagged 2 moved as one body. A threshold shift is the vacuum step of a blank, which is the same stack with a layer of HfO₂, less this stack's. The learned potential is poor for open 4f shells, so it melted Y in place of Gd, and only the DFT relaxation tells the two apart. There Gd is trivalent, with its 4f electrons held in the core, so their levels are left out of the gap. Our DFT code has no PAW file of Eu, Gd or Yb with 4f in the core, so VASP calculated these cells. The undoped ones are our DFT code's.", "check_against_measurements": "This method missed its check: for six elements, differences between mean shifts were 0.32 V off, where 0.25 was allowed and predicting no change gives 0.44. That supports a large change's direction, and not its size. The other quantities are unchecked. Measured with Al alone, in other stacks: +40 mV for each 10¹⁴/cm² (Suarez-Segovia et al., IEEE Electron Device Letters), and +0.12 V for 0.56 nm of its oxide (Zheng et al., IEEE Transactions on Electron Devices, 2022). Measured with Gd alone, in other stacks: about −0.35 V from a cap of unknown dose, though +0.11 V without the gate's silicon overlayer (Caraveo-Frescas et al., Applied Physics Letters, 2012).", "limits": "There is no silicon channel, gate metal or fixed charge, and the layer was put at the interface by hand. The potentials have no explicit long-range electrostatics. PET-MAD's energies favour large dipoles more than r²SCAN's do, so it probably exaggerates differences between layers. The slab's free faces can set its gap. The melt's height is fixed by an assumed volume for each oxide, which the added thickness mostly repeats.", "note": "This is one small glass. Its step scatters from glass to glass by 0.6 to 1.2 V, depending on the layer, so only the mean of many is a prediction. A state's shares are of its weight inside VASP's PAW spheres, and another division would give other shares.", "zero_of_the_shifts": "The blank only adds HfO₂ to HfO₂, which should shift nothing, yet its vacuum step lies 0.26 ± 0.05 V from that of the stack with no layer, for an unknown cause. So the zero of these shifts is unsure by about that much, and those from the blank were mostly more negative than the measured ones. This layer's mean shift is negative from the blank and positive from the stack with no layer, so the calculation doesn't show which way it moves a threshold.", "threshold_shift_of_all_cells_V": {"mean": -0.094, "standard_error": 0.076, "cells": 127, "mean_from_the_stack_with_no_layer": 0.171}, "r2SCAN": {"vacuum_step_hafnia_less_silica_eV": -0.715, "slab_gap_eV": 4.509, "highest_filled_state_shares": {"Si": 0.0, "O": 0.95, "Hf": 0.05, "Gd": 0.0, "Al": 0.0}, "lowest_empty_state_shares": {"Si": 0.0, "O": 0.15, "Hf": 0.85, "Gd": 0.0, "Al": 0.0}, "threshold_shift_V": -0.764, "largest_force_left_eV_per_angstrom": 0.227, "dopants": {"Al": {"effective_coordination_number": 3.92, "oxygen_bond_angstrom": 1.756, "share_of_its_oxygens_on_Si": 0.28, "share_of_its_oxygens_on_Hf": 0.5}, "Gd": {"effective_coordination_number": 4.93, "oxygen_bond_angstrom": 2.233, "share_of_its_oxygens_on_Si": 0.67, "share_of_its_oxygens_on_Hf": 0.25}}, "Si_O_Si_bridges": 43, "oxygens_on_one_Si": 10, "O_O_bonds": 0}, "structure_from_the_learned_potentials": {"cell_angstrom": [10.5, 10.5, 29.0], "elements": "Si O Si O O O O O O Si O O Si O O O Si O O O Si O O O Si O O O O O Si O Si Si Si Si Si Si O O O O O Si Si O O O Si O O Si O Si Si O O Si O Si O O O O Si O O O O O Si O O Hf O O O O O O O O Hf Hf O Hf O O Hf O O O O O O O O O Hf Hf Hf Hf Hf Hf Hf O Hf O O O O O Hf Hf Hf Hf O O O Hf O O O Hf O O O Hf O O O O O Hf Hf O O O O Hf O Hf O O O Gd O Gd O O Al O Al O O O O Al Al O O O Al Al", "tags": "00101001100001000111111100000101000011100011011011010110011001000110111021122122111211212121211222121211122111121121221122221122221212211212122111111111111111111111", "positions_angstrom": [[4.132, 8.754, 6.092], [2.688, 8.373, 5.39], [8.922, 8.636, 11.374], [7.721, 10.191, 6.453], [5.651, 10.487, 18.055], [3.812, 10.216, 6.699], [1.936, 1.716, 6.21], [3.887, 3.12, 10.24], [5.059, 6.897, 11.984], [5.612, 3.394, 6.803], [0.353, 2.418, 8.3], [10.269, 0.332, 6.806], [8.254, 7.881, 8.627], [9.357, 2.446, 10.512], [8.756, 3.938, 8.062], [3.432, 5.638, 8.51], [9.342, 2.672, 8.893], [1.727, 1.859, 10.812], [3.914, 9.069, 12.481], [6.286, 2.236, 10.817], [3.704, 7.698, 11.713], [5.792, 4.728, 10.921], [7.996, 1.228, 12.48], [1.338, 6.263, 10.11], [0.407, 1.832, 6.761], [3.043, 1.366, 8.479], [9.001, 9.326, 8.61], [4.945, 4.82, 6.38], [0.233, 7.231, 5.711], [10.396, 7.93, 11.617], [9.237, 6.753, 6.15], [3.401, 7.833, 10.12], [8.638, 3.799, 6.435], [2.546, 6.866, 9.135], [3.883, 5.871, 6.955], [1.753, 7.31, 6.237], [0.862, 6.663, 11.625], [6.514, 1.808, 12.391], [3.944, 0.486, 10.694], [9.83, 2.774, 5.934], [2.514, 5.866, 6.06], [5.71, 3.415, 8.408], [0.045, 1.221, 12.612], [1.548, 1.777, 12.444], [7.04, 8.724, 6.234], [4.562, 4.854, 13.512], [2.707, 0.771, 13.008], [8.46, 1.379, 8.415], [5.465, 3.398, 10.036], [9.293, 10.163, 10.926], [4.424, 7.41, 6.98], [4.842, 7.732, 16.411], [5.634, 8.903, 5.429], [5.625, 5.435, 12.378], [9.31, 1.148, 11.569], [9.16, 6.843, 7.773], [8.917, 5.226, 5.722], [3.118, 1.712, 10.025], [8.182, 7.665, 10.223], [3.354, 1.25, 6.911], [6.888, 8.104, 7.755], [0.28, 5.534, 12.655], [7.098, 3.296, 6.138], [4.581, 2.198, 6.399], [8.854, 0.055, 7.565], [1.726, 3.143, 13.206], [5.421, 0.681, 12.833], [1.863, 7.658, 7.857], [7.0, 5.633, 13.259], [2.371, 6.92, 12.358], [4.003, 0.155, 12.277], [8.114, 7.74, 5.487], [9.182, 1.594, 23.556], [6.659, 1.655, 18.479], [5.332, 5.17, 19.614], [6.372, 1.592, 23.606], [9.182, 5.096, 23.554], [8.168, 8.668, 19.955], [1.442, 3.343, 21.794], [3.938, 8.593, 23.557], [5.256, 1.622, 19.889], [0.753, 5.11, 15.332], [1.776, 8.723, 17.744], [10.477, 10.341, 23.183], [8.87, 3.958, 14.824], [4.078, 3.415, 19.509], [3.933, 1.599, 23.552], [5.051, 6.491, 17.518], [7.81, 1.594, 22.083], [8.107, 3.395, 17.77], [3.974, 6.842, 21.597], [0.132, 4.989, 19.387], [9.188, 8.595, 23.557], [8.055, 4.991, 19.843], [3.174, 4.946, 15.895], [3.93, 5.097, 23.558], [6.372, 5.092, 23.607], [3.967, 3.35, 21.597], [6.636, 5.056, 18.114], [5.227, 6.843, 23.183], [6.869, 8.752, 18.322], [2.561, 5.094, 22.081], [9.438, 3.405, 19.471], [9.455, 6.687, 19.289], [3.902, 6.768, 19.441], [6.693, 3.344, 21.794], [10.479, 6.843, 23.178], [0.147, 3.151, 17.368], [10.172, 6.38, 17.38], [8.022, 1.705, 19.957], [0.061, 1.624, 19.686], [9.219, 3.342, 21.6], [1.468, 5.038, 17.265], [1.52, 1.683, 18.31], [7.809, 5.094, 22.083], [4.158, 10.312, 19.477], [9.222, 10.342, 21.599], [1.123, 5.094, 23.604], [2.291, 6.687, 18.113], [9.597, 10.219, 19.536], [1.122, 1.592, 23.61], [6.379, 8.595, 23.608], [6.696, 10.342, 21.791], [5.222, 3.344, 23.181], [5.323, 8.447, 19.516], [5.523, 3.256, 17.983], [6.698, 6.845, 21.796], [5.23, 10.342, 23.181], [1.446, 10.344, 21.795], [3.972, 10.34, 21.6], [0.1, 8.477, 19.182], [9.222, 6.845, 21.597], [2.598, 3.39, 18.029], [2.565, 8.595, 22.083], [2.558, 1.594, 22.084], [2.762, 1.657, 19.968], [2.891, 5.07, 20.04], [1.448, 6.845, 21.789], [4.898, 7.027, 14.95], [10.473, 3.342, 23.183], [8.171, 10.427, 18.074], [7.814, 8.594, 22.084], [1.129, 8.592, 23.606], [2.837, 8.627, 19.877], [7.712, 6.854, 18.121], [7.282, 7.813, 14.41], [0.998, 8.3, 16.029], [2.338, 4.979, 13.814], [3.634, 8.596, 16.9], [7.984, 8.643, 12.651], [4.768, 5.29, 15.326], [8.822, 8.879, 15.956], [7.181, 4.213, 14.376], [6.367, 4.763, 15.851], [2.72, 0.096, 18.03], [9.118, 6.696, 14.711], [0.214, 0.053, 17.609], [9.238, 10.439, 16.572], [9.193, 2.992, 16.332], [8.788, 1.411, 15.874], [6.259, 8.528, 16.358], [6.432, 3.0, 13.443], [9.962, 7.526, 16.022], [9.925, 5.264, 14.223]]}, "structure_after_r2SCAN": {"cell_angstrom": [10.5, 10.5, 29.0], "elements": "Si O Si O O O O O O Si O O Si O O O Si O O O Si O O O Si O O O O O Si O Si Si Si Si Si Si O O O O O Si Si O O O Si O O Si O Si Si O O Si O Si O O O O Si O O O O O Si O O Hf O O O O O O O O Hf Hf O Hf O O Hf O O O O O O O O O Hf Hf Hf Hf Hf Hf Hf O Hf O O O O O Hf Hf Hf Hf O O O Hf O O O Hf O O O Hf O O O O O Hf Hf O O O O Hf O Hf O O O Gd O Gd O O Al O Al O O O O Al Al O O O Al Al", "tags": "00101001100001000111111100000101000011100011011011010110011001000110111021122122111211212121211222121211122111121121221122221122221212211212122111111111111111111111", "positions_angstrom": [[4.132, 8.754, 6.092], [2.688, 8.373, 5.39], [9.049, 8.74, 11.266], [7.721, 10.191, 6.453], [6.0, 10.951, 17.693], [3.812, 10.216, 6.699], [1.936, 1.716, 6.21], [3.86, 3.208, 10.213], [5.188, 7.041, 11.75], [5.612, 3.394, 6.803], [0.353, 2.418, 8.3], [10.269, 0.332, 6.806], [8.254, 7.881, 8.627], [9.321, 2.515, 10.509], [8.756, 3.938, 8.062], [3.432, 5.638, 8.51], [9.342, 2.672, 8.893], [1.716, 1.937, 10.833], [4.056, 9.161, 12.412], [6.245, 2.315, 10.844], [3.804, 7.82, 11.612], [5.842, 4.821, 10.788], [7.926, 1.156, 12.37], [1.368, 6.259, 10.086], [0.407, 1.832, 6.761], [3.043, 1.366, 8.479], [9.001, 9.326, 8.61], [4.945, 4.82, 6.38], [0.233, 7.231, 5.711], [10.512, 8.035, 11.551], [9.237, 6.753, 6.15], [3.401, 7.912, 10.038], [8.638, 3.799, 6.435], [2.546, 6.866, 9.135], [3.883, 5.871, 6.955], [1.753, 7.31, 6.237], [0.97, 6.763, 11.576], [6.516, 1.9, 12.41], [3.947, 0.602, 10.719], [9.83, 2.774, 5.934], [2.514, 5.866, 6.06], [5.71, 3.415, 8.408], [-0.014, 1.36, 12.623], [1.523, 1.809, 12.468], [7.04, 8.724, 6.234], [4.805, 5.065, 13.401], [2.596, 0.688, 12.984], [8.46, 1.379, 8.415], [5.451, 3.451, 10.016], [9.456, 10.264, 10.825], [4.424, 7.41, 6.98], [5.033, 8.14, 16.065], [5.634, 8.903, 5.429], [5.791, 5.62, 12.196], [9.296, 1.205, 11.544], [9.16, 6.843, 7.773], [8.917, 5.226, 5.722], [3.094, 1.786, 10.018], [8.268, 7.679, 10.221], [3.354, 1.25, 6.911], [6.888, 8.104, 7.755], [0.436, 5.587, 12.539], [7.098, 3.296, 6.138], [4.581, 2.198, 6.399], [8.854, 0.055, 7.565], [1.833, 3.117, 13.297], [5.321, 0.917, 12.925], [1.863, 7.658, 7.857], [7.222, 5.796, 12.969], [2.491, 7.031, 12.277], [3.989, 0.254, 12.298], [8.114, 7.74, 5.487], [9.545, 2.04, 23.185], [6.98, 2.114, 18.155], [5.654, 5.632, 19.269], [6.736, 2.038, 23.235], [9.546, 5.543, 23.182], [8.487, 9.11, 19.578], [1.806, 3.789, 21.423], [4.301, 9.039, 23.186], [5.592, 2.06, 19.543], [0.975, 5.358, 15.199], [2.049, 9.185, 17.415], [10.84, 10.787, 22.811], [9.057, 4.29, 14.623], [4.403, 3.856, 19.158], [4.296, 2.045, 23.181], [5.255, 6.852, 17.119], [8.173, 2.04, 21.712], [8.393, 3.779, 17.441], [4.337, 7.288, 21.226], [0.454, 5.42, 19.041], [9.552, 9.041, 23.185], [8.397, 5.423, 19.481], [3.4, 5.298, 15.713], [4.293, 5.543, 23.186], [6.735, 5.538, 23.236], [4.331, 3.796, 21.226], [6.955, 5.495, 17.804], [5.59, 7.289, 22.812], [7.239, 9.24, 17.889], [2.925, 5.54, 21.71], [9.772, 3.811, 19.129], [9.736, 7.134, 18.96], [4.217, 7.222, 19.08], [7.056, 3.79, 21.422], [10.843, 7.289, 22.807], [0.41, 3.51, 17.154], [10.466, 6.822, 17.098], [8.365, 2.167, 19.615], [0.407, 2.034, 19.397], [9.582, 3.788, 21.228], [1.723, 5.459, 17.112], [1.846, 2.087, 18.018], [8.173, 5.54, 21.711], [4.511, 10.742, 19.109], [9.585, 10.788, 21.228], [1.486, 5.54, 23.233], [2.564, 7.162, 17.801], [9.93, 10.658, 19.204], [1.486, 2.038, 23.239], [6.742, 9.041, 23.237], [7.059, 10.788, 21.419], [5.585, 3.79, 22.809], [5.656, 8.867, 19.034], [5.825, 3.705, 17.654], [7.061, 7.291, 21.425], [5.593, 10.788, 22.81], [1.809, 10.79, 21.423], [4.336, 10.786, 21.228], [0.415, 8.906, 18.876], [9.586, 7.291, 21.225], [2.877, 3.796, 17.758], [2.928, 9.041, 21.712], [2.922, 2.04, 21.712], [3.121, 2.078, 19.624], [3.219, 5.517, 19.662], [1.812, 7.291, 21.417], [5.093, 7.378, 14.628], [10.836, 3.788, 22.812], [8.51, 10.937, 17.754], [8.178, 9.04, 21.713], [1.492, 9.038, 23.234], [3.194, 9.076, 19.531], [7.977, 7.287, 17.772], [7.47, 7.961, 14.255], [1.207, 8.81, 15.717], [2.55, 5.02, 13.67], [3.838, 9.024, 16.51], [8.081, 8.85, 12.506], [4.99, 5.688, 15.195], [9.003, 9.206, 15.884], [7.373, 4.455, 14.165], [6.658, 5.237, 15.586], [3.055, 0.522, 17.708], [9.454, 7.065, 14.461], [0.553, 0.456, 17.323], [9.593, 10.806, 16.27], [9.509, 3.324, 16.063], [9.222, 1.756, 15.504], [6.432, 8.946, 16.019], [6.63, 3.112, 13.435], [10.233, 7.945, 15.762], [10.149, 5.545, 14.111]]}, "run_times": ["melt and quench of 2 cells with the learned potential PET-MAD, 64 runs (164 atoms): 2,095 to 5,584 s each on 4 vCPUs (AMD EPYC, Intel Xeon).", "r²SCAN relaxation in VASP, 128 runs (164 atoms): 663 to 18,390 s each on 16 vCPUs (AMD EPYC, Intel Xeon).", "HSE06 single point in VASP, 4 runs (164 atoms): 1,049 to 1,639 s each on 16 vCPUs (AMD EPYC, Intel Xeon)."]}